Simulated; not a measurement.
{"formula": "BaGe3Se4", "space_group": "Pm", "property": "effective masses", "method": {"name": "r²SCAN+rVV10 without spin–orbit coupling or phonons, as the bare bands' conductivity masses, averaged over each edge's carriers at 300 K", "program": "The DFT code and BoltzTraP2 26.3.1", "known_error": "In our tests against HSE06 with spin–orbit coupling, r²SCAN's mean masses were 8% off for the electrons of 12 semiconductors and 13% off for the holes of nine, which were mostly too light."}, "notes": ["A carrier's mass is the harmonic mean over directions.", "The distance to the next band is the least at one k-point, among the states within 0.1 eV of the edge.", "Coordinates of k are in the reciprocal axes of the conventional cell."], "caution": "The crystal's structure or ground state is in some doubt; see the notes after the results.", "values": {"electron_mass_mₑ": 0.32, "electron_masses_by_direction_mₑ": {"along b": 0.19, "at 4° from a": 0.26, "at 4° from the normal to the ab plane": 5.0}, "electron_density_of_states_mass_mₑ": 0.53, "effective_density_of_conduction_states_at_300_K_per_cm3": 9.7e+18, "conduction_bottom_at": "zone-boundary point k = (0.5, 0, 0)", "distance_to_the_next_conduction_band_eV": 0.59, "hole_mass_mₑ": 1.1, "hole_masses_by_direction_mₑ": {"at 2° from the normal to the bc plane": 0.97, "along b": 0.98, "at 2° from c": 1.5}, "hole_density_of_states_mass_mₑ": 1.0, "effective_density_of_valence_states_at_300_K_per_cm3": 2.6e+19, "valence_top_at": "zone-boundary point k = (0.5, 0, 0)", "distance_to_the_next_valence_band_eV": 0.03}, "structure": {"cell": {"a": 4.53, "b": 4.014, "c": 11.561, "beta": 89.14}, "sites": [["Ba", "1a", 0, 0, 0], ["Ge", "1a", 0.2051, 0, 0.4902], ["Ge", "1b", 0.5513, 0.5, 0.2983], ["Ge", "1b", 0.8157, 0.5, 0.7665], ["Se", "1a", 0.4659, 0, 0.7715], ["Se", "1a", 0.9234, 0, 0.2956], ["Se", "1b", 0.4973, 0.5, 0.0871], ["Se", "1b", 0.874, 0.5, 0.5562]], "relaxed_in": "r²SCAN+rVV10", "starting_structure": "a calculated one from the Open Quantum Materials Database"}, "ground_state": {"method": "r²SCAN+rVV10", "program": "dft", "energy_above_hull_meV_per_atom": 107, "magnetic_order": "none"}, "notes_on_the_results": {"notes": ["The remaining notes are on the crystal's structure and ground state.", "At its size, the gap in r²SCAN+rVV10 is typically 20 to 40% too narrow, by our tests, and can be under half the real one."]}, "run_times": {"this_property": ["r²SCAN+rVV10 single point with band energies, 5 runs (8 atoms, 100 k-points): from 12 s (bands at 255 k-points) to 18 s (bands at 320 k-points) on 16 vCPUs (AMD EPYC), summing to 76 s.", "r²SCAN+rVV10 single point with band energies (8 atoms, 100 k-points, bands at 5 k-points): 14 s on 4 vCPUs (AMD EPYC).", "BoltzTraP2, band interpolation and Boltzmann transport (8 atoms, 4 bands, 513 irreducible k-points): 39 s on 4 vCPUs (AMD EPYC).", "Together these used 24 vCPU-minutes."]}}